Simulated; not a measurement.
{"formula": "SrPd2Si2", "space_group": "I4/mmm", "property": "electric field gradients and quadrupole couplings", "method": {"name": "r²SCAN", "program": "dft", "known_error": "In our tests on 74 crystals, 83 quadrupole couplings of various elements lay typically 10% from the measured ones, and within 25% four times in five, though small ones can be far off."}, "notes": ["The gradients are for atoms at rest. Vzz is the tensor's principal value of largest size. A coupling is the size of eQVzz/h, for the isotope's tabulated quadrupole moment Q (Stone, IAEA, INDC(NDS)-0833, 2021)."], "caution": "Some of these results are doubtful; see the notes after them.", "structure": {"cell": {"a": 4.314, "c": 9.947}, "sites": [["Sr", "2a", 0, 0, 0], ["Pd", "4d", 0, 0.5, 0.25], ["Si", "4e", 0, 0, 0.3732]], "relaxed_in": "r²SCAN", "starting_structure": "a calculated one from the Materials Project"}, "values": {"sites": {"Sr": {"Vzz_1e21_V_per_m2": -1.43, "asymmetry": 0.0, "Vzz_axis": "along c", "isotope": "87Sr", "quadrupole_coupling_size_MHz": 10.6, "highest_NQR_line_MHz": 1.76}, "Pd": {"Vzz_1e21_V_per_m2": null}, "Si": {"Vzz_1e21_V_per_m2": 1.65, "asymmetry": 0.0}}}, "ground_state": {"method": "r²SCAN", "program": "dft", "energy_above_hull_meV_per_atom": 0, "magnetic_order": "none"}, "notes_on_the_results": {"notes": ["In 10²¹ V/m², Vzz comes out as +2.23 (asymmetry 0.00) at Pd. That isn't given as a value, since it's what is left of large parts that cancel, on which our codes have disagreed.", "At Si, a coarser mesh of k-points may change the gradient by up to a quarter, or by 0.04 × 10²¹ V/m² where it is small."]}, "run_times": {"this_property": ["r²SCAN single point with electric field gradients, 2 runs (5 atoms): 9 s (2,025 k-points) and 16 s (4,500 k-points) on 4 vCPUs (AMD EPYC)."]}}